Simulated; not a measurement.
{"formula": "BaFe(PO4)F2", "space_group": "P2_1/c", "property": "Bader charges", "method": {"name": "r²SCAN+U (U = 2.5 eV on Fe), with Bader's analysis of the density", "program": "our DFT code", "known_error": "In our tests on over 100 crystals, our DFT code's and VASP's mean charges of an element differed by 0.01 e in the median, and by about 0.3 e at most, in perchlorates, where our DFT code's match a calculation with all the electrons."}, "notes": ["Sites are numbered by element in the order of the structure's list, and are given only where an element's atoms differ by 0.05 e or more.", "A Bader charge is not an oxidation state: in a salt it's usually smaller, and in an alloy it also counts how the atoms share the space.", "Our own script averages the atoms' charges, and gives any maximum of the density on a bond between two like atoms of a non-metal or metalloid to those atoms.", "The remaining notes are on the crystal's structure and ground state.", "In our tests on oxides, the gap in r²SCAN with a U missed measured ones by 0.5 eV on average, and was about as often too wide as too narrow.", "r²SCAN+U can choose the wrong magnetic order, or give one to a crystal that really has none."], "structure": {"cell": {"a": 5.243, "b": 12.789, "c": 7.951, "beta": 117.95}, "sites": [["Ba", "4e", 0.1438, 0.2026, 0.687], ["Fe", "2a", 0, 0, 0], ["Fe", "2d", 0.5, 0, 0.5], ["P", "4e", 0.3714, 0.6129, 0.3051], ["O", "4e", 0.227, 0.5965, 0.4331], ["O", "4e", 0.2764, 0.7176, 0.204], ["O", "4e", 0.2947, 0.1155, 0.0602], ["O", "4e", 0.3033, 0.5225, 0.1607], ["F", "4e", 0.1759, 0.5543, 0.7653], ["F", "4e", 0.3381, 0.1389, 0.4482]], "relaxed_in": "r²SCAN+U (U = 2.5 eV on Fe)", "starting_structure": "a calculated one from the Materials Project"}, "values": {"mean_charges_e": {"Ba": 1.72, "Fe": 2.09, "P": 3.87, "O": -1.53, "F": -0.78}, "charges_of_unlike_sites_e": {"O1": -1.51, "O2": -1.56, "O3": -1.53, "O4": -1.51}, "mean_basin_volumes_Å3": {"Ba": 23.4, "Fe": 7.3, "P": 2.8, "O": 14.6, "F": 12.9}}, "ground_state": {"method": "r²SCAN+U", "program": "our DFT code", "energy_above_hull_meV_per_atom": 0, "magnetic_order": "antiferromagnetic"}, "run_times": {"this_property": ["Our DFT code, r²SCAN+U single point with Bader charges (72 atoms, 54 k-points, spin-polarised): 5.8 min on 16 vCPUs (AMD EPYC)."]}}